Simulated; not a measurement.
{"formula": "Ba3Cr2O8", "space_group": "R-3m", "property": "a calculation that gave no result", "of": "the electronic and static permittivities, Born charges and optical vibrations at Γ", "method": {"name": "the dielectric response, starting from the crystal as relaxed in HSE06", "program": "our DFT code", "in_general": "Perturbation theory gives the electronic permittivity and Born charges, without dispersion corrections. Where it can't take the ground state's functional, the crystal is relaxed in another. Harmonic vibrations give the ions' part. Against measurements, r²SCAN's electronic permittivity was typically 5% off (HSE06's 2%), at worst 31% high or 66% low, and the top frequency 3%. Across 120 crystals, r²SCAN's static permittivity was typically 4% off below 20, and 21% above. Our DFT code gives the electrons' response and force constants. A repeat uses VASP. Our own scripts take slopes where VASP gives only forces or Berry phases, impose symmetry and sum rules, find the modes, and apply Gonze and Lee's formulas."}, "notes": ["Its times may leave out other runs that it had begun."], "structure": {"cell": {"a": 5.762, "c": 21.308}, "sites": [["Ba", "3a", 0, 0, 0], ["Ba", "6c", 0, 0, 0.2063], ["Cr", "6c", 0, 0, 0.4069], ["O", "6c", 0, 0, 0.3287], ["O", "18h", 0.1594, 0.8406, 0.5662]], "relaxed_in": "HSE06", "starting_structure": "a measured one from the Crystallography Open Database"}, "notes_on_the_results": {"notes": ["It was stopped before it finished."]}, "run_times": {"this_calculation": ["Our DFT code, HSE06 DFPT Γ-point phonons with their ground state, unfinished (26 atoms, 9 k-points, spin-polarised): 5.9 h on 16 vCPUs (Intel Xeon)."]}}